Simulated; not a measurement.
{"formula": "Ga2CrMoO6", "space_group": "C2/c", "property": "refractive index and optical absorption", "method": {"name": "r²SCAN+U by independent particles, moved to HSE06's gap, without excitons, local fields, phonons or spin–orbit coupling", "program": "dft", "known_error": "We have no test on magnets, and in our tests on 54 other crystals with direct gaps over 1.2 eV, it missed the refractive index measured below the gap by 3% on average."}, "notes": ["In a magnet one shift for all transitions is crude, and those within an ion's own shell, which colour many such crystals, are missing.", "The onsets share the error of HSE06's gap. In our tests on 44 magnetic insulators of 3d metals, HSE06 missed the measured gap, mostly an edge of absorption, by 0.7 eV on average, and was usually too wide.", "The remaining notes are on the crystal's structure and ground state.", "The gap in r²SCAN+U may be too narrow, but a U on Mo or W can also open a gap in a crystal that is really a metal.", "r²SCAN+U can choose the wrong magnetic order, or give one to a crystal that really has none."], "caution": "Some of these results are doubtful; see the notes after them.", "structure": {"cell": {"a": 9.673, "b": 8.916, "c": 5.314, "beta": 100.68}, "sites": [["Ga", "8f", 0.1916, 0.0929, 0.3077], ["Cr", "4e", 0, 0.4093, 0.25], ["Mo", "4e", 0, 0.7653, 0.25], ["O", "8f", 0.1107, 0.4183, 0.6134], ["O", "8f", 0.1153, 0.2564, 0.1286], ["O", "8f", 0.1338, 0.0755, 0.6168]], "relaxed_in": "r²SCAN+U (U = 1 eV on Cr and 2.7 eV on Mo)", "starting_structure": "a calculated one from the Alexandria database"}, "values": {"refractive_index_at_long_wavelengths": 2.06, "electronic_permittivity": 4.23, "refractive_index_at_589_nm": 2.12, "refractive_index_at_589_nm_by_polarisation": {"perpendicular to the bc plane": 2.06, "along b": 2.13, "along c": 2.15}, "birefringence_at_long_wavelengths": 0.082, "birefringence_at_589_nm": 0.091, "abbe_number": 23, "onset_of_direct_absorption_at_1_per_μm_eV": 3.31, "onset_above_band_gap_eV": 0.49, "onset_of_direct_absorption_at_10_per_μm_eV": 4.28, "direct_absorption_at_589_nm_per_μm": 0, "efficiency_of_an_ideal_solar_cell_0.5_μm_thick_by_direct_absorption_percent": 2.5}, "ground_state": {"method": "r²SCAN+U", "program": "dft", "energy_above_hull_meV_per_atom": 7, "magnetic_order": "antiferromagnetic"}, "notes_on_the_results": {"notes": ["Every transition is moved up by 0.35 eV, which makes the least direct gap 2.96 eV, as in HSE06. The band gap in HSE06 is 2.83 eV, and without phonons nothing is absorbed between the two.", "The transition across r²SCAN+U's least direct gap is forbidden or nearly so: its Kane energy 2|p|²/m is under 0.01 eV. No transition at that point up to 3.0 eV higher has a mean Kane energy of 1 eV.", "Direct absorption that is under 1 per μm, but can still matter in a thick piece, begins at the least direct gap of 2.96 eV.", "Some polarisation reaches 1 per μm at 3.20 eV, and at 3.37 eV all of them do, a spread of 0.16 eV. The first polarisation lies at 29° from b and the last at 43° from c, 70° apart. In between, the strongest absorption falls back to 1.5 per μm, at 3.29 eV.", "Up to 10 eV, the mean ε₂, smoothed, has a peak of 4.9 at 8.3 eV.", "Sunlight (AM1.5G) offers 2.9 mA/cm² above the band gap of 2.83 eV, of which a film 500 nm thick on a mirror, with no reflection at its front, absorbs 1.1 by direct transitions. With only the radiative loss of a perfect absorber with that gap, a film's efficiency would be 2.5%.", "HSE06 can hold up moments and open a false gap in a compound of a 4d or 5d metal that is really a metal, as many ruthenates and molybdates are."]}, "run_times": {"this_property": ["HSE06 single point with band energies (40 atoms, 16 k-points, bands at 6 k-points, spin-polarised): 87 s on 32 vCPUs (AMD EPYC).", "PBEsol+U single point (40 atoms, 9 k-points, spin-polarised): 22 s on 4 vCPUs (AMD EPYC).", "HSE06 single point (40 atoms, 16 k-points, spin-polarised): 10 min on 16 vCPUs (AMD EPYC).", "r²SCAN+U single point with independent-particle optics, 2 runs (40 atoms, 112 k-points, spin-polarised): 3.5 min (1 k-point for the optics, 99 empty bands) and 2.1 h (144 empty bands) on 16 vCPUs (AMD EPYC).", "Together these used 39 vCPU-hours."]}}